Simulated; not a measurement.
{"formula": "Er3CuSiS7", "space_group": "P6_3", "property": "surface energy and band edges", "of": {"face": "(1 1 -2 0)", "termination": "Er (out of ErS), with Er at 0.46 Å, S (out of ErS) at 0.80 Å and 2 S at 1.07 Å beneath it as cut"}, "method": {"name": "r²SCAN on a slab, with HSE06 for the band edges that are marked so", "program": "our DFT code", "known_error": "In our tests on ten faces, ionisation energies were on average 0.4 eV off in HSE06 and 0.8 in r²SCAN, and up to 1.1 and 1.7 too low (MgO), and seven faces' affinities 0.3 and 0.4 eV off on average, and up to 0.9 and 1.2; the surface energy is untested."}, "notes": ["The band edges are the crystal's own, and leave out the face's states in the gap.", "The cut isn't flat, but goes round some atoms.", "The cut breaks 16.6 Er–S (2.76 to 2.99 Å) bonds per nm², for the two new faces together.", "The band edges leave out the 4f levels of Er, which may really lie in the gap and set the ionisation energy or the affinity.", "The slab is bare and stoichiometric. A learned potential (PET-OMat) chose its cut and starting positions, from which r²SCAN relaxed it, with its middle held. A reconstruction may have been missed.", "The remaining notes are on the crystal's structure and ground state.", "Er is calculated as trivalent, with its 4f electrons held in the core, so their moment and levels are left out. Its PAW file is pslibrary's, regenerated with an added f projector that was set by agreement with VASP.", "r²SCAN puts Cu's and Ag's filled d levels too high, so such a compound's gap is typically 0.6 to 1.1 eV too narrow, and can close."], "structure": {"cell": {"a": 9.769, "c": 5.693}, "sites": [["Er", "6c", 0.1323, 0.358, 0], ["Cu", "2a", 0, 0, 0.4436], ["Si", "2b", "1/3", "2/3", 0.5891], ["S", "2b", "1/3", "2/3", 0.2196], ["S", "6c", 0.0982, 0.259, 0.4634], ["S", "6c", 0.1048, 0.581, 0.7393]], "relaxed_in": "r²SCAN", "starting_structure": "a calculated one from the Materials Project", "slab": {"atoms": 120, "thickness_A": 24.4, "surface_cell": {"a": 5.69, "b": 16.92, "gamma": 90.0}}}, "values": {"surface_energy_J_per_m2": 0.96, "ionisation_energy_eV": 4.35, "electron_affinity_eV": 2.17, "ionisation_energy_hse06_eV": 4.77, "electron_affinity_hse06_eV": 1.92, "gap_at_face_eV": 1.46, "filled_surface_states_above_valence_top_eV": 0.13, "empty_surface_states_below_conduction_bottom_eV": 0.59, "tensile_surface_stress_averaged_over_directions_N_per_m": 0.1, "outer_atoms_move_out_from_slab_middle_A": {"Er": -0.63}}, "ground_state": {"method": "r²SCAN", "program": "our DFT code", "energy_above_hull_meV_per_atom": 0, "magnetic_order_without_4f_moments": "none"}, "notes_on_the_results": {"notes": ["Another cut of this face gives 0.92 J/m²."]}, "run_times": {"this_property": ["The learned potential PET-OMat, first guess at the structure, which DFT may not use (24 atoms): 11 s on 4 vCPUs (AMD EPYC).", "The learned potential PET-OMat, screening and relaxations of candidate slabs, 5 runs (at most 128 atoms): from 64 s (1 face) to 8.3 min (13 faces) on 16 vCPUs (AMD EPYC), summing to 15 min.", "Our DFT code, r²SCAN relaxation in a fixed cell, 6 runs (cell with vacuum): from 26 s (48 atoms, 6 k-points, 5 steps) to 79 s (120 atoms, 3 k-points, 6 steps) on 16 vCPUs, summing to 5.9 min.", "Our DFT code, r²SCAN single point, 23 runs: from 12 s (48 atoms, 6 k-points, cell with vacuum) to 15 min (120 atoms, 30 k-points, cell with vacuum) on 16 vCPUs (AMD EPYC), summing to 63 min.", "Our DFT code, r²SCAN single point, 5 runs (24 atoms): from 20 s to 38 s (both of those: 36 k-points) on 4 vCPUs (Intel Xeon), summing to 2.4 min.", "Our DFT code, r²SCAN single point with band energies, 3 runs (bands at 18 k-points, cell with vacuum): from 96 s (72 atoms, 12 k-points) to 5.6 min (120 atoms, 8 k-points) on 16 vCPUs (AMD EPYC), summing to 13 min.", "Our DFT code, r²SCAN single point with band energies (24 atoms, 36 k-points, bands at 1 k-point): 22 s on 4 vCPUs (Intel Xeon).", "Our DFT code, HSE06 single point with band energies (24 atoms, 36 k-points, bands at 4 k-points): 4.3 min on 16 vCPUs (Intel Xeon).", "Our DFT code, HSE06 single point, 3 runs (cell with vacuum): from 24 min (48 atoms, 6 k-points) to 37 min (72 atoms, 3 k-points) on 16 vCPUs (AMD EPYC), summing to 95 min.", "Together these used 52 vCPU-hours.", "These runs were for 9 cuts of its faces together."]}}